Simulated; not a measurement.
{"formula": "Ti5TaSn2", "space_group": "I4/mmm", "property": "optical response and colour of a metal", "method": {"name": "r²SCAN", "program": "dft", "known_error": "In our tests on 21 metals, its reflectance near 633 nm missed the measured one by 4 percentage points in the median, but by 19 to 28 in copper, TiN and AuAl₂, and in an earlier test by 38 in VN."}, "notes": ["The spectrum is that of independent particles, without local fields or spin–orbit coupling. The free electrons' damping isn't calculated, but taken as 0.1 eV. The transitions between bands are smeared by 0.1 eV, and their lifetimes, which would smooth peaks and dips, are left out.", "A reflectance is a flat surface's at normal incidence, and the colour is that of its mirror reflection in daylight. They and ε are means over polarisations. The film is free-standing and has that mean ε, and the sunlight is AM1.5G. The sphere is far smaller than the wavelength, and a value for a range is a mean over photon energy. The dip is the lowest clear local minimum from 390 to 750 nm, and its place is only rough.", "These are the figures of the magnetic order that is given, and can change much with that order. The plasma energy and colour can be far off if the moments are false.", "The lowest plasmon is taken as the first energy at which ε₁ rises through zero with an ε₂ under 2, or under 5 if that zero is sharp. The strongest peak of energy loss can lie far higher. Over 8 eV ε₁ often grazes zero, so the plasmon can be many eV wide, and another zero could have counted. Its energy hasn't been tested against measurement.", "The remaining notes are on the crystal's structure and ground state.", "r²SCAN can give a metal moments that are too large, or that the real one lacks, and can choose the wrong order."], "caution": "The crystal's structure or ground state is in some doubt; see the notes after the results.", "values": {"unscreened_plasma_energy_of_free_electrons_eV": 2.95, "polarisation_of_plasmon_and_onset": "none, as they are those of the mean ε", "lowest_plasmon_eV": 17.35, "interband_onset_eV": null, "reflectance_percent": {"450 nm": 49, "550 nm": 53, "633 nm": 50, "650 nm": 49}, "permittivity_at_633_nm": {"ε1": 8.0, "ε2": 21}, "dip_in_reflectance": {"wavelength_nm": 660, "reflectance_percent": 49}, "interband_ε2": {"0.5 eV": 56, "0.75 eV": 41, "1 eV": 32, "1.25 eV": 31, "1.5 eV": 23, "2 eV": 21, "3 eV": 17, "5 eV": 12}, "colour_CIELAB": {"L*": 77, "a*": -3, "b*": 3, "C*": 4}, "sunlight_absorbed_by_an_opaque_piece_percent": 45, "daylight_through_a_10_nm_film_percent": 20, "width_of_hyperbolic_range_eV": 0.0, "absorption_of_a_small_sphere_in_water_um2_per_um3": {"400 to 700 nm": 12, "700 to 1350 nm": 5.1}, "mean_interband_ε2_from_800_to_2500_nm": 35}, "structure": {"cell": {"a": 4.857, "c": 12.275}, "sites": [["Ti", "2a", 0, 0, 0], ["Ti", "8g", 0, 0.5, 0.1194], ["Ta", "2b", 0, 0, 0.5], ["Sn", "4e", 0, 0, 0.2496]], "relaxed_in": "r²SCAN", "starting_structure": "a calculated one from the Alexandria database"}, "ground_state": {"method": "r²SCAN", "program": "dft", "energy_above_hull_meV_per_atom": 69, "magnetic_order": "ferromagnetic", "kind_of_order_is_decided_in_this_method": false}, "notes_on_the_results": {"notes": ["The free electrons' plasma energy is 2.95 eV (2.9 across c and 3.0 along c). The mean ε₁ first rises through zero at 0.64 eV, but with an ε₂ of 49 that is too damped to count as a plasmon. The lowest zero that is sharp, or has little loss, is the plasmon at 17.35 eV.", "The mean ε₂ of the transitions between bands is already over 1 at 0.3 eV, the lowest energy that is looked at, so no onset is given. A clear window, in which it stays under 1 just above the plasmon, is looked for only where the plasmon lies under 5 eV.", "At 633 nm, depending on the polarisation, it reflects 51% across c and 46% along c, a contrast of 5 points.", "The absorption of a small sphere of it in water has no strong, clear peak between 0.5 and 5 eV, but rises to 46 μm² per μm³ by 5 eV. The sphere's plasmon needs ε₁ near −3.5 and a small ε₂.", "From 3.15 eV to 3.65 eV, ε₁ is negative for one polarisation and positive for another, and that is the widest of several such stretches. But to count as hyperbolic it has to be larger in size than ε₂ in both, and no such range is 0.05 eV wide. Within that stretch it comes nearest at 3.52 eV, where ε is −1.4 + 15i across c and 1.7 + 18i along c.", "The remaining notes are on the crystal's structure and ground state.", "The magnetic order is undecided, since the lowest states are too close to rank with confidence."]}, "run_times": {"this_property": ["r²SCAN single point with independent-particle optics (8 atoms, 600 k-points, 125 bands, k·p interpolation between the k-points, spin-polarised): 4.2 min on 4 vCPUs (Intel Xeon)."]}}